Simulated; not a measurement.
{"formula": "LiAgYCl5", "space_group": "C2/c", "property": "orbital make-up of the electronic states", "method": {"name": "r²SCAN+rVV10, with Löwdin's projections of the states", "program": "our DFT code", "known_error": "In our tests on 61 crystals, our DFT code and VASP agreed within 0.05 eV on a centre and 1 point on a share nine times in ten, but another choice of orbitals often changes a share by 10 to 60% of itself, and typically moves a centre by 0.1 eV, or by 0.3 for an early metal's d and 0.7 for a metal's p."}, "notes": ["Our DFT code projects the states on free atoms' orbitals, made orthogonal by Löwdin's method, and our own script averages over energy, so counts and shares are approximate.", "A shell's centre is the mean energy of the middle 80% of its filled states, over all its element's atoms, and its marks are the means around their 10% and 90% points. Its count includes its share of the bonds, so a formally empty shell has one too.", "Energies are from the valence-band top, and states are counted down to −12 eV, or −17 for Y 4d and Cl 3p. A shell may have gaps between its marks, so its centre is a mean and needn't be a level. Weight in a distant band can pull a mark far out, and the centre too.", "The shares of the highest filled and the lowest empty state are means over any states that are degenerate with them. Those within 0.3 eV can differ, since a flatter band nearby can outweigh that state.", "The rest of the states lies in shells that aren't named, such as most elements' outer s, or in no orbital, as between the atoms. At the lowest empty state it is so large that the named shells are a poor description. Most metals' empty p shells aren't projected on, so their neighbours' counts and shares take in part of that weight.", "The d shell of Y is wide enough to take in part of the neighbours' states, so its weight in the filled states can be too high.", "The remaining notes are on the crystal's structure and ground state.", "r²SCAN+rVV10 puts Cu's and Ag's filled d levels too high, so such a compound's gap is typically 1 to 2 eV too narrow, and can close."], "values": {"filled_shells": {"Ag 4d": {"electrons_per_atom": 9.9, "centre_eV": -1.68, "lower_mark_eV": -3.3, "upper_mark_eV": -0.5}, "Y 4d": {"electrons_per_atom": 1.6, "centre_eV": null, "lower_mark_eV": null, "upper_mark_eV": -2.0}, "Cl 3p": {"electrons_per_atom": 5.5, "centre_eV": -2.53, "lower_mark_eV": -3.7, "upper_mark_eV": -1.1}}, "shares_within_0.3_eV_of_the_valence_band_top_percent": {"Ag 4d": 49, "Cl 3p": 49, "the rest": 2}, "shares_within_0.3_eV_of_the_conduction_band_bottom_percent": {"Y 4d": 78, "Cl 3p": 7, "the rest": 15}, "shares_of_the_highest_filled_state_percent": {"Cl 3p": 52, "Ag 4d": 47, "Y 4d": 1, "the rest": 1}, "shares_of_the_lowest_empty_state_percent": {"Y 4d": 27, "Cl 3p": 7, "the rest": 65}}, "structure": {"cell": {"a": 7.195, "b": 12.352, "c": 9.533, "beta": 110.02}, "sites": [["Li", "4e", 0, 0.285, 0.25], ["Ag", "4e", 0, 0.5623, 0.25], ["Y", "4a", 0, 0, 0], ["Cl", "4e", 0, 0.9082, 0.25], ["Cl", "8f", 0.1551, 0.404, 0.4548], ["Cl", "8f", 0.1819, 0.173, 0.1427]], "relaxed_in": "r²SCAN+rVV10", "starting_structure": "a calculated one from the Alexandria database"}, "ground_state": {"method": "r²SCAN+rVV10", "program": "our DFT code", "energy_above_hull_meV_per_atom": 46, "magnetic_order": "none"}, "notes_on_the_results": {"notes": ["Part of Y 4d lies far down, among the s bands, which pull its lower mark down to −14.6 eV, and can pull its centre too, which comes out at −4.55 eV, so neither is given as a value."]}, "run_times": {"this_property": ["Our DFT code, r²SCAN+rVV10 single point with density of states (16 atoms, 75 k-points, 700-point k-mesh for the density of states): 36 s on 16 vCPUs (Intel Xeon)."]}}